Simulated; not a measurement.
{"step": "TiBr4* + Al* → TiBr3* + AlBr*", "face": "Al₃Ti(110)", "about": "Part of a network of reactions for the thermal atomic layer deposition of Al3Ti on itself. The slab was cut from the crystal at rev-vdW-DF2's lattice (a = 3.833, c = 8.610 Å), and is 8.1 Å thick, with its lowest 57% of atoms held and Al outermost. In rev-vdW-DF2 it had the lowest surface energy of 23 endings of 9 low-index faces that aren't polar, each in its smallest cell, at chemical potentials midway between those of the film's equilibria with its two neighbouring solids. In rev-vdW-DF2's tests of this slab with Cl, CO and an adatom, a finer k-mesh than the energies' moved an energy of adsorption by up to 0.03 eV (1.9%), a wider cell (where the site was the same) by 0.007 eV (0.5%), and more held layers by 0.07 eV (4.5%), where the percentages are of those energies' mean size.", "method": "Plane-wave PAW DFT in our DFT code. rev-vdW-DF2 made the structures and vibrations, from starts that learned potentials proposed, and r²SCAN+rVV10, optB88-vdW and RPBE are single points on those structures. optB88-vdW is close kin to rev-vdW-DF2, so their agreement shows little, and RPBE has no dispersion, so it binds large fragments too weakly. A star marks what is adsorbed. Each fragment is alone in its cell on a clean face, where a film that grows is crowded and rough. Energies are electronic, with no zero-point energy unless they say so. The slab is Al66Ti18, with its lowest 48 atoms held, in a cell of 1.40 nm² by 25 Å, with a dipole correction. Its k-mesh is 2×2 shifted for structures and 3×3 shifted for energies, which are extrapolated from a Gaussian smearing of 0.2 eV. Each energy had a search for lower electronic states. rev-vdW-DF2's also tested for a magnet, and the other methods have spin only where it found one. Wavenumbers are with the slab held still, so by the reduced mass the stretch of a bond to one of its atoms is too low, by up to about half where that atom is much the lighter. Reactants and products are each at their lowest found, and apart, from runs that aren't among those timed here. For a metal complex that any cycle doses, a whole silane, H2, O2, O3 and N2O, that is only among the forms in which it lands from the gas. Atoms count as bonded within 1.22 times the sum of their covalent radii plus 0.1 Å, and hollows of different stacking aren't told apart.", "search": "The learned potential PET-MAD began 18 scans and 40 guesses with the bonds half made, and refined the lowest, which it also tried at 24 other places. Another learned potential climbed from 32 copies of the lowest tops. DFT tried 4 of the lowest paths, and a lower one may exist. Moves between sites and conformers are taken to be faster than the step. One calculator jumped between all these structures, which is the likely cause of any warning on its trajectory's energy.", "known_errors": ["Against 15 barriers of small molecules on Ru, Rh, Ir and NiAl, derived from measurements (three are those of functionals that match molecular beams, one of them RPBE), the mean absolute error was 0.41 eV (46% of the mean size) in rev-vdW-DF2, 0.50 (55%) in r²SCAN+rVV10, 0.35 (39%) in optB88-vdW and 0.16 (18%) in RPBE. On average rev-vdW-DF2 put the 7 from the gas 0.56 eV (77%) too low, the 5 splittings on the surface 0.29 eV (31%) too low and the 3 recombinations 0.28 eV (22%) too high. In rev-vdW-DF2, 29 differences between them of over 0.2 eV (0.87 on average) were 58% off, and 86% had the right sign. So rev-vdW-DF2 missed our pass mark (0.2 eV and 25%, with differences under 50% off and 85% right in sign). RPBE met it. Trends between faces are barely tested. No measured case had a halogen, a precursor or a large ligand, or was on Mo or a silicide.", "In all 26 whole reactions that were checked against tabulated enthalpies (of metal halides, carbonyls and RuO₄), all four methods put the way from the gaseous precursor to the film too far uphill, by a mean 1.6 to 1.9 eV a molecule (47% to 57% of the mean size). Their spread doesn't show this error, and how it's shared among the steps is unknown.", "A random 162 steps were searched again on PET-MAD alone, about three times as hard and from another seed. In rev-vdW-DF2 its top was over 0.1 eV lower (about 14% of a typical barrier) in 24, and that much higher in 11. Only 10 of the lower ones were converged saddles that lead to the products, and those were at most 0.5 eV lower.", "As a test of the program alone, VASP made r²SCAN+rVV10 single points on the same structures for 1099 steps of smaller fragments without spin. Its barriers differed from our DFT code's by a mean 0.004 eV (0.6% of their mean size), and by at most 0.03."], "outcome": "The top is a saddle that was converged on DFT's forces, with a negative curvature along its mode. DFT relaxations from its two sides gave the structures before and after it. Those could stop at 0.05 eV/Å, so either may be a shelf and no true minimum.", "top_above_the_reactants_eV": {"rev-vdW-DF2": 0.56, "r²SCAN+rVV10": 0.61, "optB88-vdW": 0.54, "RPBE": 0.47, "range": "0.14 eV, 26% of their mean size (0.07 eV without RPBE)"}, "reaction_energy_eV": {"rev-vdW-DF2": -0.03, "r²SCAN+rVV10": -0.15, "optB88-vdW": -0.04, "RPBE": -0.26, "range": "0.23 eV, 192% of their mean size (0.12 eV without RPBE)", "signs": "too near zero to tell"}, "rates": {"about": "By transition-state theory, at kT/h over the highest in free energy of the top and the two sides, with no tunnelling, diffusion or count of equivalent paths. Where two fragments meet, a constant is per site, and is to be multiplied by both coverages. The adsorbate's atoms vibrate harmonically on a rigid slab, with imaginary modes and those under 50 cm⁻¹ raised to that, which understates the entropy of what is loosely bound.", "°C": [200, 300, 400], "forward": {"rev-vdW-DF2_zero_point_change_to_the_top_eV": -0.02, "rev-vdW-DF2_prefactor_over_the_top_at_300_°C_per_s": "1.2e+13", "log10_rate_constant_per_s": {"rev-vdW-DF2": [7.3, 8.3, 9.1], "r²SCAN+rVV10": [6.8, 7.9, 8.7], "optB88-vdW": [7.5, 8.5, 9.2], "RPBE": [8.2, 9.1, 9.7], "range": [1.4, 1.2, 1.0], "range_without_RPBE": [0.7, 0.6, 0.5]}}, "backward": {"rev-vdW-DF2_zero_point_change_to_the_top_eV": -0.02, "rev-vdW-DF2_prefactor_over_the_top_at_300_°C_per_s": "2.0e+12", "log10_rate_constant_per_s": {"rev-vdW-DF2": [6.2, 7.3, 8.0], "r²SCAN+rVV10": [4.4, 5.8, 6.8], "optB88-vdW": [6.3, 7.3, 8.1], "RPBE": [4.7, 6.0, 7.0], "range": [1.9, 1.5, 1.3], "range_without_RPBE": [1.9, 1.5, 1.3]}}}, "in_rev-vdW-DF2": {"apart": {"TiBr4*": "Ti to 4 Al and 1 Ti; Br to 1 Al (×4)", "Al*": "Al to 5 Al", "AlBr*": "Al to 4 Al and 1 Ti", "TiBr3*": "Ti to 4 Al and 1 Ti; Br to 1 Al (×3)"}, "along_the_path": {"before": {"eV_against_the_top_on_the_structures_mesh": -0.59, "parting_Ti1–Br3_Å": 2.6, "forming_Br3–Al6_Å": 4.67, "bonded": "Ti to 4 Al and 1 Ti; Br to 1 Al (×4); Al to 5 Al"}, "top": {"eV_against_the_top_on_the_structures_mesh": 0.0, "parting_Ti1–Br3_Å": 4.51, "forming_Br3–Al6_Å": 3.06, "bonded": "Ti to 4 Al and 1 Ti; Br to 1 Al (×4); Al to 5 Al"}, "after": {"eV_against_the_top_on_the_structures_mesh": -0.57, "parting_Ti1–Br3_Å": 6.31, "forming_Br3–Al6_Å": 2.28, "bonded": "Ti to 4 Al and 1 Ti; Br to 1 Al (×3); Al to 4 Al and 1 Ti"}}, "at_the_top": {"bonds_to_the_slab_Å": {"Ti1–Ti(s)": [2.68], "Ti1–Al(s)": [2.9, 2.94, 2.97, 2.98], "Br2–Al(s)": [2.57], "Br3–Al(s)": [2.46], "Br4–Al(s)": [2.67], "Br5–Al(s)": [2.55], "Al6–Al(s)": [2.65, 2.77, 2.77, 2.86, 2.92]}, "own_bonds_Å": {"Ti1–Br2": 2.58, "Ti1–Br4": 2.48, "Ti1–Br5": 2.56}, "bader_charge_e": -1.47, "bader_charges_e": {"Ti1": 1.12, "Br2": -0.69, "Br3": -0.76, "Br4": -0.64, "Br5": -0.69, "Al6": 0.18}, "work_function_eV": {"clean": 4.3, "with_it": 4.75}, "d_band_centre_of_the_bonded_atoms_when_clean_eV": 1.23, "moment_of_the_cell_μB": 0.51, "largest_move_of_a_slab_atom_Å": 0.24, "wavenumbers_cm-1": "34i 26 30 39 52 66 81 87 92 106 113 125 144 181 195 209 221 275", "structure_Å": "Ti1 0.00 0.00 1.44; Br2 -1.75 -1.54 2.55; Br3 3.68 2.34 2.60; Br4 1.90 -1.21 2.49; Br5 -1.02 2.07 2.57; Al6 5.60 4.35 1.31; Ti(s) 0.01 0.03 -1.24; Al(s) 1.38 2.18 -0.06; Al(s) -1.37 -2.16 0.09; Al(s) -1.38 2.23 0.05; Al(s) 1.41 -2.16 0.04; Al(s) 4.09 2.11 0.19; Al(s) 5.43 4.34 -1.34; Al(s) 6.74 2.19 0.00; Al(s) 4.10 6.45 0.07; Al(s) 6.79 6.50 0.03"}}, "doubts": ["Some of these results are doubtful; see the notes after them."], "notes_on_the_results": {"doubts": ["TiBr4* has a moment in r²SCAN+rVV10 that differs from rev-vdW-DF2's by over 2 μB, so that energy may include the slab's own magnetism.", "TiBr4* had the program's warning on its electronic state: unconfirmed state.", "TiBr3* has a moment in r²SCAN+rVV10 that differs from rev-vdW-DF2's by over 2 μB, so that energy may include the slab's own magnetism.", "TiBr3* had the program's warning on its electronic state: unconfirmed state.", "The top has a moment in r²SCAN+rVV10 that differs from rev-vdW-DF2's by over 2 μB, so that energy may include the slab's own magnetism."]}, "run_times": ["a search for a fragment's poses with the learned potential PET-MAD (89 atoms): 945 s on 16 vCPUs (Intel Xeon).", "a search for a step's saddles with the learned potential PET-MAD (90 atoms): 1,010 s on 16 vCPUs (Intel Xeon).", "rev-vdW-DF2 search for a saddle and its ends in our DFT code, with the learned potential PET-MAD choosing the steps, 2 runs (90 atoms): 865 to 1,884 s each on 16 vCPUs (Intel Xeon).", "rev-vdW-DF2 relaxation of a slab in our DFT code (84 atoms): 22 s on 16 vCPUs (AMD EPYC).", "rev-vdW-DF2 single point on a slab in our DFT code, with a search for lower electronic states, 3 runs (84 to 90 atoms): 16 to 228 s each on 16 vCPUs (AMD EPYC, Intel Xeon).", "r²SCAN+rVV10 single point on a slab in our DFT code, with a search for lower electronic states, 2 runs (84 to 90 atoms): 87 to 1,661 s each on 16 vCPUs (AMD EPYC, Intel Xeon).", "optB88-vdW single point on a slab in our DFT code, with a search for lower electronic states, 2 runs (84 to 90 atoms): 23 to 226 s each on 16 vCPUs (AMD EPYC).", "RPBE single point on a slab in our DFT code, with a search for lower electronic states, 2 runs (84 to 90 atoms): 21 to 189 s each on 16 vCPUs (AMD EPYC).", "searches for saddles and their ends with a learned potential, and not DFT (90 atoms): 11 s on one shared H100.", "rev-vdW-DF2 force constants of an adsorbate by finite differences in our DFT code (90 atoms): 608 s on 16 vCPUs (AMD EPYC)."]}